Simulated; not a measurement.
{"formula": "Fe7O2F14", "space_group": "P-1", "property": "orbital make-up of the electronic states", "method": {"name": "r²SCAN+U (U = 2.5 eV on Fe), with Löwdin's projections of the states", "program": "our DFT code", "known_error": "In our tests on eleven compounds of Cr to Ni, VASP's U, which acts on other orbitals than our DFT code's, gave the d states 1 to 9 points more of the valence edge, in one made the lowest empty state another band's, and moved the d states' centre up by up to 0.4 eV and the anion's p down by up to 0.6 in the five where those were compared, while another choice of orbitals often changes a share by 10 to 60% of itself."}, "notes": ["Our DFT code projects the states on free atoms' orbitals, made orthogonal by Löwdin's method, and our own script averages over energy, so counts and shares are approximate.", "A shell's centre is the mean energy of the middle 80% of its filled states, over all its element's atoms, and its marks are the means around their 10% and 90% points. Its count includes its share of the bonds, so a formally empty shell has one too.", "What a shell has below the lowest energy that is counted, as in the 2s bands of N, O and F, is left out, so its count can be short.", "Energies are from the valence-band top, and states are counted down to −12 eV. A shell may have gaps between its marks, so its centre is a mean and needn't be a level. Weight in a distant band can pull a mark far out, and the centre too.", "The U lowers the filled states of the shell that it acts on and raises the empty ones, so these figures depend on its size.", "The shares of the highest filled and the lowest empty state are means over any states that are degenerate with them. Those within 0.3 eV can differ, since a flatter band nearby can outweigh that state.", "The rest of the states lies in shells that aren't named, such as most elements' outer s, or in no orbital, as between the atoms. Most metals' empty p shells aren't projected on, so their neighbours' counts and shares take in part of that weight.", "The remaining notes are on the crystal's structure and ground state.", "In our tests on five chlorides and bromides, the gap in r²SCAN with a U was up to 1.5 eV too narrow. We have tested no fluoride, whose gap may be several eV too narrow.", "r²SCAN+U can choose the wrong magnetic order, or give one to a crystal that really has none."], "caution": "The crystal's structure or ground state is in some doubt; see the notes after the results.", "values": {"filled_shells": {"Fe 3d": {"electrons_per_atom": 5.8, "centre_eV": -5.64, "lower_mark_eV": -8.8, "upper_mark_eV": -1.4}, "O 2p": {"electrons_per_atom": 5.1, "centre_eV": -3.66, "lower_mark_eV": -6.9, "upper_mark_eV": -2.0}, "F 2p": {"electrons_per_atom": 5.7, "centre_eV": -5.29, "lower_mark_eV": -7.4, "upper_mark_eV": -3.6}}, "shares_within_0.3_eV_of_the_valence_band_top_percent": {"Fe 3d": 95, "F 2p": 5, "the rest": 1}, "shares_within_0.3_eV_of_the_conduction_band_bottom_percent": {"Fe 3d": 93, "F 2p": 6}, "shares_of_the_highest_filled_state_percent": {"Fe 3d": 93, "F 2p": 6}, "shares_of_the_lowest_empty_state_percent": {"Fe 3d": 93, "F 2p": 6}, "other_spins_edge_below_the_valence_band_top_eV": 0.81, "other_spins_edge_above_the_conduction_band_bottom_eV": 0.24, "top_and_bottom_have_opposite_spins": false}, "structure": {"cell": {"a": 4.717, "b": 5.963, "c": 10.377, "alpha": 93.86, "beta": 90.16, "gamma": 92.14}, "sites": [["Fe", "1a", 0, 0, 0], ["Fe", "1c", 0, 0.5, 0], ["Fe", "1f", 0.5, 0, 0.5], ["Fe", "2i", 0.0127, 0.2329, 0.7431], ["Fe", "2i", 0.4962, 0.7185, 0.7489], ["O", "2i", 0.1659, 0.2496, 0.9098], ["F", "2i", 0.2367, 0.4734, 0.6805], ["F", "2i", 0.2395, 0.0242, 0.1856], ["F", "2i", 0.2374, 0.5149, 0.1688], ["F", "2i", 0.2442, 0.7882, 0.4029], ["F", "2i", 0.2546, 0.7271, 0.9195], ["F", "2i", 0.2557, -0.0016, 0.6595], ["F", "2i", 0.3169, 0.2373, 0.427]], "relaxed_in": "r²SCAN+U (U = 2.5 eV on Fe)", "starting_structure": "a calculated one from the Materials Project"}, "ground_state": {"method": "r²SCAN+U", "program": "our DFT code", "energy_above_hull_meV_per_atom": 76, "magnetic_order": "ferrimagnetic"}, "notes_on_the_results": {"notes": ["The remaining notes are on the crystal's structure and ground state.", "The electrons with a U may settle in several states, and this is the lowest that a search found in this cell."]}, "run_times": {"this_property": ["Our DFT code, r²SCAN+U single point with density of states (23 atoms, 90 k-points, 720-point k-mesh for the density of states, spin-polarised): 4.0 min on 16 vCPUs (AMD EPYC)."]}}